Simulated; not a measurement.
{"formula": "Ni2AuAl3", "space_group": "P4/mmm", "property": "optical response and colour of a metal", "method": {"name": "r²SCAN", "program": "dft", "known_error": "In our tests on 21 metals, its reflectance near 633 nm missed the measured one by 4 percentage points in the median, but by 19 to 28 in copper, TiN and AuAl₂, and in an earlier test by 38 in VN."}, "notes": ["The spectrum is that of independent particles, without local fields or spin–orbit coupling. The free electrons' damping isn't calculated, but taken as 0.1 eV. The transitions between bands are smeared by 0.1 eV, and their lifetimes, which would smooth peaks and dips, are left out.", "A reflectance is a flat surface's at normal incidence, and the colour is that of its mirror reflection in daylight. They and ε are means over polarisations. The film is free-standing and has that mean ε, and the sunlight is AM1.5G. The sphere is far smaller than the wavelength, and a value for a range is a mean over photon energy.", "The lowest plasmon is taken as the first energy at which ε₁ rises through zero with an ε₂ under 2, or under 5 if that zero is sharp. The strongest peak of energy loss can lie far higher. Over 8 eV ε₁ often grazes zero, so the plasmon can be many eV wide, and another zero could have counted. Its energy hasn't been tested against measurement."], "structure": {"cell": {"a": 2.906, "c": 9.352}, "sites": [["Ni", "2g", 0, 0, 0.3476], ["Au", "1a", 0, 0, 0], ["Al", "1d", 0.5, 0.5, 0.5], ["Al", "2h", 0.5, 0.5, 0.1998]], "relaxed_in": "r²SCAN", "starting_structure": "a calculated one from the Alexandria database"}, "values": {"unscreened_plasma_energy_of_free_electrons_eV": 7.06, "least_unscreened_plasma_energy_over_polarisations_eV": 6.93, "polarisation_of_plasmon_and_onset": "none, as they are those of the mean ε", "lowest_plasmon_eV": 17.49, "interband_onset_eV": null, "reflectance_percent": {"450 nm": 61, "550 nm": 54, "633 nm": 57, "650 nm": 57}, "permittivity_at_633_nm": {"ε1": -3.9, "ε2": 21}, "interband_ε2": {"0.5 eV": 35, "0.75 eV": 9.2, "1 eV": 5.1, "1.25 eV": 5.3, "1.5 eV": 9.0, "2 eV": 19, "3 eV": 9.6, "5 eV": 8.2}, "plasmonic_quality_−ε1/ε2_at_633_nm": 0.19, "colour_CIELAB": {"L*": 79, "a*": 2, "b*": -4, "C*": 5}, "sunlight_absorbed_by_an_opaque_piece_percent": 35, "daylight_through_a_10_nm_film_percent": 23, "width_of_hyperbolic_range_eV": 0.0, "absorption_of_a_small_sphere_in_water_um2_per_um3": {"400 to 700 nm": 17, "700 to 1350 nm": 7.4}, "mean_interband_ε2_from_800_to_2500_nm": 9.6}, "ground_state": {"method": "r²SCAN", "program": "dft", "energy_above_hull_meV_per_atom": 50, "magnetic_order": "none"}, "notes_on_the_results": {"notes": ["The free electrons' plasma energy is 7.06 eV (7.1 across c and 6.9 along c). The mean ε₁ first rises through zero at 1.50 eV, but with an ε₂ of 10 that is too damped to count as a plasmon. The lowest zero that is sharp, or has little loss, is the plasmon at 17.49 eV.", "Up to 8 eV, the mean ε₂ of the transitions between bands has local peaks of 22 at 1.8 eV, 11 at 4.1 eV and 9.4 at 5.6 eV. It is already over 1 at 0.3 eV, the lowest energy that is looked at, so no onset is given. A clear window, in which it stays under 1 just above the plasmon, is looked for only where the plasmon lies under 5 eV.", "At 633 nm, by axis, ε is −1.2 + 17i across c and −9.5 + 29i along c. Depending on the polarisation, it reflects 53% across c and 66% along c, a contrast of 13 points.", "Between 0.5 and 5 eV, a small sphere of it in water absorbs with its most prominent peak at 3.48 eV, where its cross-section for each volume is 45 μm² per μm³ and ε is −0.92 + 7.2i for the polarisation that absorbs most. The sphere's plasmon needs ε₁ near −3.5 and a small ε₂.", "From 3.93 eV to 4.23 eV, ε₁ is negative for one polarisation and positive for another, and that is the widest of several such stretches. But to count as hyperbolic it has to be larger in size than ε₂ in both, and no such range is 0.05 eV wide. Within that stretch it comes nearest at 4.05 eV, where ε is 2.0 + 11i across c and −2.1 + 12i along c."]}, "run_times": {"this_property": ["r²SCAN single point with independent-particle optics (6 atoms, 726 k-points, 363-point k-mesh for the optics, 69 bands, k·p interpolation between the k-points): 52 s on 4 vCPUs (AMD EPYC)."]}}